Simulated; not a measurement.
{"material": "A free film of cubic (fluorite, Fm-3m) CeO2 with (100) faces, 6 layers of cations thick, at its crystal's own lattice, with 3 × (HF taken up) on each face of the cell", "series": ["A free film of cubic (fluorite, Fm-3m) CeO2 with (100) faces, 6 layers of cations thick, at its crystal's own lattice, with both faces ended alike. What changes is the ending.", "A free film of cubic (fluorite, Fm-3m) CeO2 with (100) faces, 6 layers of cations thick, at its crystal's own lattice, with n × (HF taken up) on each face of the cell. What changes is the number n."], "method": "Plane-wave PAW DFT in VASP 6.6.1, with static nuclei and a 600 eV cutoff, on a neutral periodic film of Ce12O24F6H6 with 14 Å of vacuum and a dipole correction. It was cut from the crystal's r²SCAN+rVV10 structure (indexed on a cell of 5.427, 5.427 and 5.427 Å at 90.0°, 90.0° and 90.0°), with a face of 5.427 × 5.427 Å at 90.0°. Energies are on a 2×2 k-mesh that is shifted off Γ. Levels are on a 2×2 one with Γ, which can miss a band's edge, and so are HSE06's energies, as differences from r²SCAN+rVV10's. One-shot HSE06 is HSE06's energy and levels on r²SCAN+rVV10's orbitals, without self-consistency. There is no vibrational energy, substrate or electrode. The learned potential PET-MAD, with an electrostatic term of ours, relaxed 760 arrangements of a face on 2 cuts of the crystal, with the inside held, and then 64 whole films. With its steps, r²SCAN+rVV10 relaxed 3 structures, and this is the lowest that keeps the phase. The others ended +0.08 and +0.16 eV from it. No larger cell was searched, and no other phase unless the film fell into it. Every atom was free, with no symmetry. The other functionals' values are single points on that structure and on its crystal's. By our own marks, a film keeps its phase if at most a twentieth of its middle layers' bonds break, as few are new, and as vectors they lie within 0.35 Å of the crystal's on average. A bond that moves by over 1.2 Å counts as broken.", "known_errors": ["We have no measured energy for this sort of ending.", "The crystals' ionisation energies in HSE06, one-shot or self-consistent, against 9 from photoemission on oxides and GaN: 7% off on average (our mark is 10%), and 3 are too large in size; the changes between them are 71% off (mark 50%), and 24 of 27 go the right way. This missed our marks.", "A search with twice the effort, from another seed, found a lower form, by over 0.02 J/m², in 3 of 34 films with an ending or moved ions that keep their phase. The largest gain was 0.09 J/m², or 8% of their mean surface energy.", "The records give the forms so found, but a film with no such start may have missed as much.", "With hydrogen on the faces, the levels depend on which of several nearly tied arrangements is lowest. In 33 of our first 94 watered films with several forms, those within 0.1 eV of each other differed by over 0.5 eV in the vacuum's step, and by up to 1.9 eV, or 30% of an ionisation energy.", "In PBEsol, Quantum ESPRESSO's energies for each area differ from VASP's by 1.1% on average, in 82 of our bare films.", "On average over the 20 of our bare CeO2 films that had both, one-shot HSE06 differs from self-consistent HSE06 by 1.1% in the energy for each area, -0.05 eV (-0.7%) in the ionisation energy and +1.02 eV (+32.1%) in the gap."], "doubts": ["Some of these results are doubtful; see the notes after them."], "thickness_at_the_crystal's_density_nm": 1.63, "r²SCAN+rVV10_phase": "Of the 48 bonds that its middle has as cut, it has broken 0, and it has made 0 new. As vectors they lie 0.01 Å from the crystal's. The coordination there is 8.0. So it keeps its phase.", "energies": {"about": "The film's energy over that of its crystal and the gases, for the area of its two faces, so it's their mean. The cell takes up 6 HF, as free molecules at 0 K.", "surface_energy_J_per_m2": {"r²SCAN+rVV10": -1.156, "r²SCAN": -1.224, "PBEsol": -1.086, "LDA": -1.354, "one-shot HSE06": -1.097, "HSE06": -1.103}, "the_compound's_usual_phase": "cubic (fluorite, Fm-3m)", "the_film's_energy_over_that_phase's_crystal_and_the_gases_meV_per_cation": {"r²SCAN+rVV10": -354.3, "r²SCAN": -375.1, "PBEsol": -332.8, "LDA": -414.9, "one-shot HSE06": -336.0, "HSE06": -337.8}, "coverage": "10.19 × (HF taken up) per nm²", "energy_of_the_change_from_the_bare_film_eV": {"for": "each (HF taken up)", "r²SCAN+rVV10": -1.884, "r²SCAN": -1.775, "PBEsol": -1.67, "LDA": -2.002, "one-shot HSE06": -1.597, "HSE06": -1.615, "methods_agree_on_the_sign": "yes"}}, "r²SCAN+rVV10_stress": {"about": "The film's stress beyond its crystal's, as the mean of its two faces. It's positive where a face would shrink, and x is along the cell's first axis.", "surface_stress_N_per_m": {"xx": 0.05, "yy": 0.11, "xy": -0.08}}, "levels_eV": {"the_top's_vacuum_over_the_bottom's": {"r²SCAN+rVV10": 0.0, "r²SCAN": 0.0, "PBEsol": 0.0, "LDA": 0.0, "HSE06": 0.0}, "about_the_edges": "Against the vacuum beside each face. The film's own edges are its last filled and first empty levels, wherever in the film they lie. The crystal's edges are those of the bulk, placed by the mean potential at the middle layers' cations, so they leave out surface states and confinement.", "the_film's_own_edges": {"r²SCAN+rVV10": {"top": {"ionisation_energy": 7.73, "electron_affinity": 5.65}, "bottom": {"ionisation_energy": 7.73, "electron_affinity": 5.66}, "gap": 2.07}, "one-shot HSE06": {"top": {"ionisation_energy": 8.29, "electron_affinity": 3.83}, "bottom": {"ionisation_energy": 8.29, "electron_affinity": 3.83}, "gap": 4.46}, "HSE06": {"top": {"ionisation_energy": 8.49, "electron_affinity": 5.08}, "bottom": {"ionisation_energy": 8.49, "electron_affinity": 5.09}, "gap": 3.41}}, "the_crystal's_edges": {"r²SCAN+rVV10": {"top": {"ionisation_energy": 7.69, "electron_affinity": 5.5}, "bottom": {"ionisation_energy": 7.69, "electron_affinity": 5.5}, "gap": 2.19}, "one-shot HSE06": {"top": {"ionisation_energy": 8.24, "electron_affinity": 3.78}, "bottom": {"ionisation_energy": 8.24, "electron_affinity": 3.78}, "gap": 4.46}, "HSE06": {"top": {"ionisation_energy": 8.44, "electron_affinity": 4.93}, "bottom": {"ionisation_energy": 8.44, "electron_affinity": 4.94}, "gap": 3.51}}, "change_in_the_crystal's_ionisation_energy_from_the_bare_film_as_the_faces'_mean": {"r²SCAN+rVV10": 0.12, "one-shot HSE06": 0.11, "HSE06": 0.14, "methods_agree_on_the_sign": "yes"}}, "r²SCAN+rVV10_structure": {"about": "Coordinations are Hoppe's effective ones, with their weighted bond lengths. An anion's charge is Bader's, with its hydrogens'. A face's anions are those down to 1.2 Å under its outer layer of cations.", "space_group_within_0.05_A": "Pc", "its_cut_leaves_two_like_faces": true, "the_crystal": {"coordination": 8.0, "bond_A": 2.35, "bader_charge_e": 2.38, "anions": ["8 O on 4 cations at 2.35 Å, -1.19 e"]}, "layers_of_cations_from_the_top": {"coordination": [7.9, 8.0, 8.0, 8.0, 8.0, 7.9], "bond_A": [2.322, 2.348, 2.35, 2.35, 2.348, 2.322], "bader_charge_e": [2.49, 2.38, 2.38, 2.38, 2.38, 2.49]}, "spacings_between_them_A": [2.726, 2.715, 2.715, 2.715, 2.726], "their_changes_from_the_crystal's_percent": [0.5, 0.1, 0.0, 0.1, 0.5], "each_face's_anions_and_any_foreign_ones_inside": {"top": ["3 F on 2 cations at 2.31 Å, -0.72 e", "1 OH on 2 cations at 2.26 Å, -0.54 e", "1 OH2 on 0 cations, +0.05 e"], "bottom": ["3 F on 2 cations at 2.31 Å, -0.72 e", "1 OH on 2 cations at 2.26 Å, -0.54 e", "1 OH2 on 0 cations, +0.05 e"]}, "cell_A": [[5.427, 0.0, 0.0], [0.0, 5.427, 0.0], [0.0, 0.0, 34.9]], "fractional_positions": {"H": "0.1495 0.8751 0.7990; 0.9154 0.9014 0.7751; 0.1403 0.1319 0.7531; 0.1411 0.6325 0.2468; 0.9158 0.4017 0.2249; 0.1500 0.3751 0.2010", "O": "0.0288 0.9947 0.7911; 0.1969 0.1949 0.7275; 0.7466 0.7439 0.6561; 0.2465 0.7556 0.6555; 0.7579 0.2439 0.6554; 0.2591 0.2570 0.6550; 0.7534 0.7508 0.5780; 0.2532 0.7494 0.5778; 0.7523 0.2507 0.5777; 0.2521 0.2492 0.5776; 0.7528 0.7499 0.5001; 0.2528 0.7503 0.5000; 0.2528 0.2503 0.4999; 0.7528 0.2499 0.4999; 0.2523 0.7493 0.4223; 0.7524 0.7507 0.4223; 0.2533 0.2495 0.4222; 0.7535 0.2508 0.4220; 0.2595 0.7569 0.3449; 0.7583 0.7442 0.3446; 0.2467 0.2555 0.3444; 0.7467 0.2441 0.3438; 0.1978 0.6957 0.2723; 0.0292 0.4947 0.2088", "F": "0.7913 0.7903 0.7307; 0.2952 0.7029 0.7296; 0.7046 0.2934 0.7292; 0.7052 0.7934 0.2708; 0.2954 0.2035 0.2703; 0.7917 0.2904 0.2693", "Ce": "0.0019 0.4952 0.6948; 0.4979 0.0001 0.6947; 0.0024 0.9997 0.6167; 0.5028 0.5003 0.6166; 0.5026 0.0002 0.5389; 0.0029 0.4998 0.5389; 0.0029 0.9999 0.4611; 0.5027 0.5003 0.4611; 0.5031 0.0004 0.3833; 0.0026 0.4998 0.3833; 0.4981 0.5003 0.3053; 0.0024 0.9953 0.3051"}}, "notes_on_the_results": {"doubts": ["Some of its molecules are on no cation, and can turn at little cost, so its levels and the vacuum's step are those of just one of many nearly tied arrangements."]}, "run_times": ["a crystal's r²SCAN+rVV10 relaxation in VASP, with steps from PET-MAD (12 atoms): 352 s on 16 vCPUs (AMD EPYC).", "a search of the faces with the learned potential PET-MAD, 6 runs (36 to 48 atoms): 238 to 826 s each on 16 vCPUs (AMD EPYC, Intel Xeon).", "a film's r²SCAN+rVV10 relaxation in VASP, with steps from PET-MAD, 10 runs (36 to 48 atoms): 740 to 2,337 s each on 16 vCPUs (AMD EPYC, Intel Xeon).", "relaxations with the learned potential PET-MAD, 3 runs (36 to 48 atoms): 31 to 39 s each on 8 vCPUs (AMD EPYC, Intel Xeon).", "a film's single points in VASP, in r²SCAN+rVV10, r²SCAN, PBEsol and the LDA, with Bader's charges by critic2, 2 runs (36 to 48 atoms): 908 to 1,605 s each on 16 vCPUs (AMD EPYC).", "a film's one-shot HSE06 single point in VASP, after one in r²SCAN+rVV10, 2 runs (36 to 48 atoms): 349 to 863 s each on 16 vCPUs (AMD EPYC, Intel Xeon).", "a film's HSE06 single point in VASP, after one in r²SCAN+rVV10, 2 runs (36 to 48 atoms): 1,993 to 4,038 s each on 32 vCPUs (AMD EPYC, Intel Xeon).", "a crystal's single points in VASP, in r²SCAN+rVV10, r²SCAN, PBEsol and the LDA, with Bader's charges by critic2 (12 atoms): 243 s on 8 vCPUs (AMD EPYC).", "a crystal's one-shot HSE06 single point in VASP, after one in r²SCAN+rVV10, 2 runs (12 atoms): 156 to 158 s each on 8 vCPUs (AMD EPYC).", "a crystal's HSE06 single point in VASP, after one in r²SCAN+rVV10 (12 atoms): 1,001 s on 16 vCPUs (AMD EPYC).", "a crystal's single points in VASP, in r²SCAN+rVV10, r²SCAN, PBEsol and the LDA, with Bader's charges by critic2 (12 atoms): 230 s on 16 vCPUs (AMD EPYC).", "a crystal's HSE06 single point in VASP, after one in r²SCAN+rVV10 (12 atoms): 1,043 s on 32 vCPUs (AMD EPYC).", "a molecule's r²SCAN+rVV10 relaxation in VASP, and its single points in the other functionals (2 atoms): 496 s on 16 vCPUs (AMD EPYC)."]}